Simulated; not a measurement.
{"formula": "ZrRhP", "space_group": "P2_1/m", "property": "band gap", "method": {"name": "HSE06, without phonons or spin–orbit coupling", "program": "dft", "known_error": "In our tests HSE06 closed several narrow gaps, of up to 0.3 eV, and an optical one of 0.75 eV. A zero can also be false where the real crystal has a lower symmetry."}, "caution": "The crystal's structure or ground state is in some doubt; see the notes after the results.", "structure": {"cell": {"a": 6.481, "b": 3.823, "c": 11.131, "beta": 90.36}, "sites": [["Zr", "2e", 0.029, 0.25, 0.2095], ["Zr", "2e", 0.5297, 0.25, 0.1201], ["Zr", "2e", 0.6555, 0.25, 0.4212], ["Rh", "2e", 0.0099, 0.25, 0.5919], ["Rh", "2e", 0.1463, 0.25, 0.9581], ["Rh", "2e", 0.6303, 0.25, 0.7066], ["P", "2e", 0.2388, 0.25, 0.4171], ["P", "2e", 0.266, 0.25, 0.75], ["P", "2e", 0.7589, 0.25, 0.9176]], "relaxed_in": "r²SCAN", "starting_structure": "a calculated one from the Alexandria database"}, "values": {"band_gap_eV": 0.0}, "ground_state": {"method": "r²SCAN", "program": "dft", "energy_above_hull_meV_per_atom": 19, "band_gap_eV": 0.0, "magnetic_order": "none"}, "notes_on_the_results": {"notes": ["The remaining notes are on the crystal's structure and ground state.", "The crystal lies 19 meV per atom above another structure of this formula, one from the Materials Project in space group Pnma."]}, "run_times": {"this_property": ["HSE06 single point with band energies (18 atoms, 72 k-points, bands at 9 k-points): 51 s on 16 vCPUs (Intel Xeon)."]}}